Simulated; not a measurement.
{"series": "F on the dangling bonds in a stack of SiO₂ on the polar faces of 4H-SiC (model 3)", "what_changes": "the site", "about": "These values are gathered from the members' own records, and the series may have further members that aren't given here. A pair of members is compared in the methods that have both. The methods disagree on it if two put it in opposite orders, each by more than any stated margin, and it's otherwise too close to tell if one is within that margin. Signs are counted likewise. A percentage is null where the mean size is within the margin. Agreement between methods doesn't show that they're right.", "quantities": [{"quantity": "the binding energy against the free atoms or radicals, in eV, with the Fermi level at mid-gap in 4H-SiC", "methods_and_checks": ["Plane-wave PAW DFT, with waves that fade out about a cutoff of 510 eV and end at 561, the one k-point (¼, ¼, ¼) and 0.01 eV of Gaussian smearing. The meta-GGA r²SCAN and the screened hybrid HSE06 each relaxed all the atoms, at a fixed lattice. The learned potential PET-MAD proposed the forms. Each defect is in its lowest held charge, and a group such as OH is whole unless a note says otherwise. A layer's band edges are calculated apart, in the same functional on a k-mesh, and lined up by the potential at its inner atoms. They are the bulk material's, and lack a thin layer's confinement, though a monolayer's are those of the lone sheet. A crystal's have r²SCAN's shift from spin–orbit coupling, which nothing else has, and a glass's lie in the tails of its bands. Against 10 measured activation energies of H₂'s reaction with dangling bonds and of the H's loss, with zero-point terms, HSE06 was 0.35 eV off on average (16% of their size). That missed our marks, but beat predicting no change between like cases. The others' mean misses were: HISS 0.36 eV (17%), r²SCAN 0.39 eV (18%). At the Si and Ge of a channel, its barriers counted from H₂ in the gas were on average 0.33 eV too low (21%), and its energies to free an H atom 0.48 eV too high (18%). Some of the measured barriers count from H₂ dissolved in the oxide, which could move that first error by 0.1 eV (6%) either way. Those are all in Si, SiGe, SiC or SiO₂, and no other material's, passivant's or step's energy was checked. r²SCAN's anharmonic X–H stretches were on average 2.6% from 12 measured ones, some of them on free surfaces. That failed our check, as it did no better between like cases than predicting no change. Against 10 measured levels of dangling bonds at Si and SiC under SiO₂, HSE06 was 0.58 eV off on average (28% of the gap). That failed our check, as it did no better between like cases than predicting no change. On Si its +1/0 levels were on average 0.31 eV too low (28%), and its 0/−1 levels 0.13 eV too high (12%). On SiC those of a C adatom over a second-layer C, which may not be the measured centre, were 2.01 eV too high (62%). On the hollow site, which was tried afterwards, its +1/0 level was 0.43 eV too low (13%), and its 0/−1 level 0.92 eV too high (28%). Against 46 measured levels of main-group defects in bulk crystals, placed in the middle of such stacks' channels, HSE06 gave a value for 43, and was 0.13 eV off on average (7% of the gap). That missed our marks, but beat predicting no change between like cases. Against 24 measured levels of transition metals placed likewise, HSE06 was 0.18 eV off on average (13% of the gap). That passed our check. Against 9 measured levels in insulators, which are less surely assigned, HSE06 gave a value for 7, and was 0.54 eV off on average (8% of the insulator's calculated gap), mostly too low. That missed our marks, but beat predicting no change between like cases. Against 36 measured valence offsets at insulators, HSE06 was 0.73 eV off on average (36% of their size), mostly too low. That missed our marks, but beat predicting no change between like cases. HSE06's isotropic hyperfine couplings were a median of 22% from 9 measured ones. That missed our marks, but beat predicting no change between like cases. For SiO₂ on the polar faces of 4H-SiC (model 3), the HSE06 barrier for holes from 4H-SiC into amorphous SiO₂, at its (0001) face, is 0.30 eV (11%) under the median of 4 laboratories' measurements, which span 1.1 eV. For SiO₂ on the polar faces of 4H-SiC (model 3), the HSE06 barrier for electrons from the valence edge of 4H-SiC into amorphous SiO₂, at its (0001) face, is 1.05 eV (18%) under one laboratory's measurement."], "members": [{"member": "a dangling bond on C, backed by three Si, at H184, 0.9 Å into the 4H-SiC from interface 2, the C face, (000-1), of 4H-SiC under SiO₂", "note": "The stack was built round an H atom at this site, so a larger passivant may have less room than one that was there as the insulator grew. With the passivant: In r²SCAN charge −1 lies 0.71 eV lower, by its relaxation alone, once the defect has moved to a site nearby, which isn't counted here. With the passivant: In r²SCAN charge −2 lies 0.67 eV lower, by its relaxation alone, once the defect has moved to a site nearby, which isn't counted here. With the passivant: In HSE06 these atoms have left their sites in the clean stack, by up to 2.0 Å: in charge −2, O235. The energies and levels of such a charge include that rearrangement. With the passivant: In HSE06's charge −1 and −2 one of the interface's own C–O bonds has broken (C2–O235), which takes up to two electrons. A level that breaks it may be the stack's own, and not the defect's. ", "HSE06": 3.86, "HISS": 3.82, "r²SCAN": 3.94}, {"member": "a dangling bond on C, backed by three Si, at H186, 0.9 Å into the 4H-SiC from interface 2, the C face, (000-1), of 4H-SiC under SiO₂", "note": "The stack was built round an H atom at this site, so a larger passivant may have less room than one that was there as the insulator grew.", "HSE06": 3.56, "HISS": 3.55, "r²SCAN": 3.65}, {"member": "a dangling bond on C, backed by three Si, at H187, 0.9 Å into the 4H-SiC from interface 2, the C face, (000-1), of 4H-SiC under SiO₂", "note": "The stack was built round an H atom at this site, so a larger passivant may have less room than one that was there as the insulator grew.", "HSE06": 4.03, "HISS": 4.0, "r²SCAN": 4.09}, {"member": "a dangling bond on C, backed by three Si, at H188, 0.9 Å into the 4H-SiC from interface 2, the C face, (000-1), of 4H-SiC under SiO₂", "note": "The stack was built round an H atom at this site, so a larger passivant may have less room than one that was there as the insulator grew.", "HSE06": 3.41, "HISS": 3.42, "r²SCAN": 3.44}, {"member": "a dangling bond on Si, backed by three C, at H183, 0.7 Å into the 4H-SiC from interface 1, the Si face, (0001), of 4H-SiC under SiO₂", "note": "The stack was built round an H atom at this site, so a larger passivant may have less room than one that was there as the insulator grew.", "HSE06": 6.47, "HISS": 6.6, "r²SCAN": 6.65}], "agreement": {"margin": 0.05, "all methods": {"on_each_member's_sign": {"agree": 5, "disagree": 0}, "on_each_pair's_order": {"agree": 10, "disagree": 0}}, "HISS against HSE06": {"on_each_member's_sign": {"agree": 5, "disagree": 0}, "on_each_pair's_order": {"agree": 10, "disagree": 0}, "mean_difference": 0.012, "mean_absolute_difference_as_percent_of_the_mean_size": 1.0, "mean_absolute_difference_in_changes_between_members_as_percent_of_their_mean_size": 5.8}, "r²SCAN against HSE06": {"on_each_member's_sign": {"agree": 5, "disagree": 0}, "on_each_pair's_order": {"agree": 10, "disagree": 0}, "mean_difference": 0.088, "mean_absolute_difference_as_percent_of_the_mean_size": 2.1, "mean_absolute_difference_in_changes_between_members_as_percent_of_their_mean_size": 5.0}}}, {"quantity": "the energy that passivation takes up, in eV, with atoms exchanged with their elements and the Fermi level at mid-gap in 4H-SiC", "methods_and_checks": ["Plane-wave PAW DFT, with waves that fade out about a cutoff of 510 eV and end at 561, the one k-point (¼, ¼, ¼) and 0.01 eV of Gaussian smearing. The meta-GGA r²SCAN and the screened hybrid HSE06 each relaxed all the atoms, at a fixed lattice. The learned potential PET-MAD proposed the forms. Each defect is in its lowest held charge, and a group such as OH is whole unless a note says otherwise. A layer's band edges are calculated apart, in the same functional on a k-mesh, and lined up by the potential at its inner atoms. They are the bulk material's, and lack a thin layer's confinement, though a monolayer's are those of the lone sheet. A crystal's have r²SCAN's shift from spin–orbit coupling, which nothing else has, and a glass's lie in the tails of its bands. Against 10 measured activation energies of H₂'s reaction with dangling bonds and of the H's loss, with zero-point terms, HSE06 was 0.35 eV off on average (16% of their size). That missed our marks, but beat predicting no change between like cases. The others' mean misses were: HISS 0.36 eV (17%), r²SCAN 0.39 eV (18%). At the Si and Ge of a channel, its barriers counted from H₂ in the gas were on average 0.33 eV too low (21%), and its energies to free an H atom 0.48 eV too high (18%). Some of the measured barriers count from H₂ dissolved in the oxide, which could move that first error by 0.1 eV (6%) either way. Those are all in Si, SiGe, SiC or SiO₂, and no other material's, passivant's or step's energy was checked. r²SCAN's anharmonic X–H stretches were on average 2.6% from 12 measured ones, some of them on free surfaces. That failed our check, as it did no better between like cases than predicting no change. Against 10 measured levels of dangling bonds at Si and SiC under SiO₂, HSE06 was 0.58 eV off on average (28% of the gap). That failed our check, as it did no better between like cases than predicting no change. On Si its +1/0 levels were on average 0.31 eV too low (28%), and its 0/−1 levels 0.13 eV too high (12%). On SiC those of a C adatom over a second-layer C, which may not be the measured centre, were 2.01 eV too high (62%). On the hollow site, which was tried afterwards, its +1/0 level was 0.43 eV too low (13%), and its 0/−1 level 0.92 eV too high (28%). Against 46 measured levels of main-group defects in bulk crystals, placed in the middle of such stacks' channels, HSE06 gave a value for 43, and was 0.13 eV off on average (7% of the gap). That missed our marks, but beat predicting no change between like cases. Against 24 measured levels of transition metals placed likewise, HSE06 was 0.18 eV off on average (13% of the gap). That passed our check. Against 9 measured levels in insulators, which are less surely assigned, HSE06 gave a value for 7, and was 0.54 eV off on average (8% of the insulator's calculated gap), mostly too low. That missed our marks, but beat predicting no change between like cases. Against 36 measured valence offsets at insulators, HSE06 was 0.73 eV off on average (36% of their size), mostly too low. That missed our marks, but beat predicting no change between like cases. HSE06's isotropic hyperfine couplings were a median of 22% from 9 measured ones. That missed our marks, but beat predicting no change between like cases. For SiO₂ on the polar faces of 4H-SiC (model 3), the HSE06 barrier for holes from 4H-SiC into amorphous SiO₂, at its (0001) face, is 0.30 eV (11%) under the median of 4 laboratories' measurements, which span 1.1 eV. For SiO₂ on the polar faces of 4H-SiC (model 3), the HSE06 barrier for electrons from the valence edge of 4H-SiC into amorphous SiO₂, at its (0001) face, is 1.05 eV (18%) under one laboratory's measurement."], "members": [{"member": "a dangling bond on C, backed by three Si, at H184, 0.9 Å into the 4H-SiC from interface 2, the C face, (000-1), of 4H-SiC under SiO₂", "note": "The stack was built round an H atom at this site, so a larger passivant may have less room than one that was there as the insulator grew. With the passivant: In r²SCAN charge −1 lies 0.71 eV lower, by its relaxation alone, once the defect has moved to a site nearby, which isn't counted here. With the passivant: In r²SCAN charge −2 lies 0.67 eV lower, by its relaxation alone, once the defect has moved to a site nearby, which isn't counted here. With the passivant: In HSE06 these atoms have left their sites in the clean stack, by up to 2.0 Å: in charge −2, O235. The energies and levels of such a charge include that rearrangement. With the passivant: In HSE06's charge −1 and −2 one of the interface's own C–O bonds has broken (C2–O235), which takes up to two electrons. A level that breaks it may be the stack's own, and not the defect's. ", "HSE06": -3.08, "HISS": -3.18, "r²SCAN": -3.08}, {"member": "a dangling bond on C, backed by three Si, at H186, 0.9 Å into the 4H-SiC from interface 2, the C face, (000-1), of 4H-SiC under SiO₂", "note": "The stack was built round an H atom at this site, so a larger passivant may have less room than one that was there as the insulator grew.", "HSE06": -2.78, "HISS": -2.91, "r²SCAN": -2.8}, {"member": "a dangling bond on C, backed by three Si, at H187, 0.9 Å into the 4H-SiC from interface 2, the C face, (000-1), of 4H-SiC under SiO₂", "note": "The stack was built round an H atom at this site, so a larger passivant may have less room than one that was there as the insulator grew.", "HSE06": -3.25, "HISS": -3.36, "r²SCAN": -3.24}, {"member": "a dangling bond on C, backed by three Si, at H188, 0.9 Å into the 4H-SiC from interface 2, the C face, (000-1), of 4H-SiC under SiO₂", "note": "The stack was built round an H atom at this site, so a larger passivant may have less room than one that was there as the insulator grew.", "HSE06": -2.63, "HISS": -2.77, "r²SCAN": -2.58}, {"member": "a dangling bond on Si, backed by three C, at H183, 0.7 Å into the 4H-SiC from interface 1, the Si face, (0001), of 4H-SiC under SiO₂", "note": "The stack was built round an H atom at this site, so a larger passivant may have less room than one that was there as the insulator grew.", "HSE06": -5.69, "HISS": -5.95, "r²SCAN": -5.8}], "agreement": {"margin": 0.05, "all methods": {"on_each_member's_sign": {"agree": 5, "disagree": 0}, "on_each_pair's_order": {"agree": 10, "disagree": 0}}, "HISS against HSE06": {"on_each_member's_sign": {"agree": 5, "disagree": 0}, "on_each_pair's_order": {"agree": 10, "disagree": 0}, "mean_difference": -0.148, "mean_absolute_difference_as_percent_of_the_mean_size": 4.2, "mean_absolute_difference_in_changes_between_members_as_percent_of_their_mean_size": 5.3}, "r²SCAN against HSE06": {"on_each_member's_sign": {"agree": 5, "disagree": 0}, "on_each_pair's_order": {"agree": 10, "disagree": 0}, "mean_difference": -0.014, "mean_absolute_difference_as_percent_of_the_mean_size": 1.1, "mean_absolute_difference_in_changes_between_members_as_percent_of_their_mean_size": 5.3}}}]}